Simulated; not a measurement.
{"formula": "K2Ag2HfS4", "space_group": "C222", "property": "orbital make-up of the electronic states", "method": {"name": "r²SCAN+rVV10, with Löwdin's projections of the states", "program": "our DFT code", "known_error": "In our tests on 61 crystals, our DFT code and VASP agreed within 0.05 eV on a centre and 1 point on a share nine times in ten, but another choice of orbitals often changes a share by 10 to 60% of itself, and typically moves a centre by 0.1 eV, or by 0.3 for an early metal's d and 0.7 for a metal's p."}, "notes": ["Our DFT code projects the states on free atoms' orbitals, made orthogonal by Löwdin's method, and our own script averages over energy, so counts and shares are approximate.", "A shell's centre is the mean energy of the middle 80% of its filled states, over all its element's atoms, and its marks are the means around their 10% and 90% points. Its count includes its share of the bonds, so a formally empty shell has one too.", "Energies are from the valence-band top, and states are counted down to −12 eV, or −17 for K 3p, Hf 5d and S 3p. A shell may have gaps between its marks, so its centre is a mean and needn't be a level. Weight in a distant band can pull a mark far out, and the centre too.", "The shares of the highest filled and the lowest empty state are means over any states that are degenerate with them. Those within 0.3 eV can differ, since a flatter band nearby can outweigh that state.", "These states are calculated without spin–orbit coupling, which would split Hf 5d.", "The remaining notes are on the crystal's structure and ground state.", "r²SCAN+rVV10 puts Cu's and Ag's filled d levels too high, so such a compound's gap is typically 0.6 to 1.1 eV too narrow, and can close."], "caution": "Some of these results are doubtful; see the notes after them.", "structure": {"cell": {"a": 5.972, "b": 13.038, "c": 5.945}, "sites": [["K", "4k", 0.25, 0.25, 0.2642], ["Ag", "2a", 0, 0, 0], ["Ag", "2c", 0.5, 0, 0.5], ["Hf", "2b", 0, 0.5, 0], ["S", "8l", 0.2272, 0.3887, 0.7727]], "relaxed_in": "r²SCAN+rVV10", "starting_structure": "a calculated one, made by putting other elements into a structure from the Materials Project or the Crystallography Open Database and relaxing it with the learned potential PET-OMat"}, "values": {"filled_shells": {"K 3p": {"electrons_per_atom": 6.0, "centre_eV": -13.75, "lower_mark_eV": -13.8, "upper_mark_eV": -13.7}, "Ag 4d": {"electrons_per_atom": 9.7, "centre_eV": -3.52, "lower_mark_eV": -4.6, "upper_mark_eV": -1.4}, "Hf 5d": {"electrons_per_atom": 3.0, "centre_eV": null, "lower_mark_eV": null, "upper_mark_eV": -1.3}, "S 3p": {"electrons_per_atom": 4.9, "centre_eV": -2.37, "lower_mark_eV": -4.4, "upper_mark_eV": -0.6}}, "shares_within_0.3_eV_of_the_valence_band_top_percent": {"S 3p": 74, "Ag 4d": 22, "Hf 5d": 1, "the rest": 3}, "shares_within_0.3_eV_of_the_conduction_band_bottom_percent": {"S 3p": 9, "Hf 5d": 5, "the rest": 86}, "shares_of_the_highest_filled_state_percent": {"S 3p": 73, "Ag 4d": 25, "the rest": 2}, "shares_of_the_lowest_empty_state_percent": {"S 3p": 7, "Hf 5d": 1, "the rest": 92}}, "ground_state": {"method": "r²SCAN+rVV10", "program": "our DFT code", "energy_above_hull_meV_per_atom": 44, "magnetic_order": "none"}, "notes_on_the_results": {"notes": ["Part of Hf 5d lies far down, among the s bands, which pull its lower mark down to −9.9 eV, and can pull its centre too, which comes out at −3.10 eV, so neither is given as a value.", "The highest energy at which K 3p holds most of the states is −13.66 eV, and the next band begins 0.75 eV above that.", "The rest of the states lies in shells that aren't named, such as most elements' outer s, or in no orbital, as between the atoms. At the conduction-band bottom it is so large that the named shells are a poor description. Most metals' empty p shells aren't projected on, so their neighbours' counts and shares take in part of that weight."]}, "run_times": {"this_property": ["Our DFT code, r²SCAN+rVV10 single point with density of states (9 atoms, 5×5×5 k-mesh, 10×10×10 k-mesh for the density of states): 37 s on 16 vCPUs (Intel Xeon)."]}}